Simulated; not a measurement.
{"fragment": "MoI3", "formula": "MoI3", "face": "Mo(321)", "about": "Part of a network of reactions for the thermal atomic layer deposition of Mo on itself. The slab was cut from the crystal at rev-vdW-DF2's lattice (a = 3.149 Å), and is 8.2 Å thick, with its lowest 45% of atoms held. It has narrow (110) terraces, between close-packed steps. In rev-vdW-DF2's tests of this slab with Cl, CO and an adatom, a finer k-mesh than the energies' moved an energy of adsorption by up to 0.02 eV (0.9%), a wider cell (where the site was the same) by 0.010 eV (0.5%), and more held layers by 0.007 eV (0.4%), where the percentages are of those energies' mean size.", "method": "Plane-wave PAW DFT. rev-vdW-DF2 made the structures and vibrations, from starts that learned potentials proposed, and r²SCAN+rVV10, optB88-vdW and RPBE are single points on those structures. optB88-vdW is close kin to rev-vdW-DF2, so their agreement shows little, and RPBE has no dispersion, so it binds large fragments too weakly. A star marks what is adsorbed. Each fragment is alone in its cell on a clean face, where a film that grows is crowded and rough. Energies are electronic, with no zero-point energy unless they say so. The slab is Mo66, with its lowest 30 atoms held, in a cell of 1.11 nm² by 25 Å, with a dipole correction. Its k-mesh is 2×2 shifted for structures and 3×3 for energies, which are extrapolated from a Gaussian smearing of 0.2 eV. Each energy had a search for lower electronic states. rev-vdW-DF2's also tested for a magnet, and the other methods have spin only where it found one. Free molecules and solids were relaxed in rev-vdW-DF2 too, in cells and meshes of their own, and each method has one cutoff for them and the slab. Atoms count as bonded within 1.22 times the sum of their covalent radii plus 0.1 Å, and hollows of different stacking aren't told apart. Wavenumbers are with the slab held still, so by the reduced mass the stretch of a bond to one of its atoms is too low, by up to about half where that atom is much the lighter.", "search": "The learned potential PET-MAD relaxed 112 starts, which were made by docking it at random sites. It then tried 64 changes to the lowest. Another learned potential relaxed 144 more starts. DFT relaxed 7 of the proposed structures. Its state came from none of those searches' starts, but from a second search or a saddle's descent.", "known_errors": ["Against 9 binding energies of H, O and small molecules on Ru, Rh and Ir, derived from measurements, the mean absolute error was 0.33 eV (29% of the mean size) in rev-vdW-DF2, 0.49 (43%) in r²SCAN+rVV10, 0.33 (29%) in optB88-vdW and 0.29 (25%) in RPBE. In rev-vdW-DF2, all of them were too strong. RPBE's error is mostly that of NH₃ and two alkanes, which it binds too weakly or not at all. In rev-vdW-DF2, 7 differences between them of over 0.2 eV (0.61 on average) were 25% off, and 100% had the right sign. So rev-vdW-DF2 missed our pass mark (0.2 eV and 25%, with differences under 50% off and 85% right in sign). Trends between faces are barely tested. No measured case had a halogen, a precursor or a large ligand, or was on Mo or a compound.", "In all 26 whole reactions that were checked against tabulated enthalpies (of metal halides, carbonyls and RuO₄), all four methods put the way from the gaseous precursor to the film too far uphill, by a mean 1.6 to 1.9 eV a molecule (47% to 57% of the mean size). Their spread doesn't show this error, and how it's shared among the steps is unknown.", "A random 75 early fragments were searched again, about three times as hard and from another seed. In rev-vdW-DF2 that found a state over 0.1 eV lower (3% of a mean formation energy) in 6 of them, by at most 0.8 eV. The larger ones among them had had about 50 to 65 starts on PET-MAD, where later ones have 112."], "first_starts_that_became_something_else_on_PET-MAD": {"MoI2* + I*": 63, "MoI* + 2 I*": 13}, "adsorption_energy_eV": {"reaction": "MoI3(g) → MoI3*", "unpaired_electrons_in_the_gas": 3, "rev-vdW-DF2": -8.31, "r²SCAN+rVV10": -8.48, "optB88-vdW": -8.11, "RPBE": -6.29, "range": "2.19 eV, 28% of their mean size (0.37 eV without RPBE)", "signs": "agree"}, "formation_energy_eV": {"reaction": "Mo(solid) + 3 HI(g) → MoI3* + 1.5 H2(g)", "rev-vdW-DF2": -7.42, "r²SCAN+rVV10": -8.07, "optB88-vdW": -7.53, "RPBE": -5.94, "range": "2.13 eV, 29% of their mean size (0.65 eV without RPBE)", "signs": "agree"}, "desorption": {"about": "Whole, by detailed balance with an ideal gas, assuming that every collision sticks with no barrier, on 15 sites a nm². It may react sooner. The adsorbate's atoms vibrate harmonically on a rigid slab, with imaginary modes and those under 50 cm⁻¹ raised to that, which understates the entropy of what is loosely bound.", "°C": [200, 300, 400], "rev-vdW-DF2_zero_point_change_on_adsorbing_eV": 0.02, "free_energy_of_adsorption_at_10_Pa_eV": {"rev-vdW-DF2": [-6.84, -6.55, -6.26], "r²SCAN+rVV10": [-7.02, -6.72, -6.44], "optB88-vdW": [-6.65, -6.36, -6.07], "RPBE": [-4.82, -4.53, -4.24]}, "log10_rate_constant_per_s": {"rev-vdW-DF2": [-69.3, -54.0, -43.4], "r²SCAN+rVV10": [-71.2, -55.6, -44.7], "optB88-vdW": [-67.2, -52.4, -41.9], "RPBE": [-47.8, -36.3, -28.3], "range": [23.4, 19.3, 16.4], "range_without_RPBE": [4.0, 3.2, 2.8]}}, "in_rev-vdW-DF2": {"bonded": "Mo to 6 Mo; I to 1 Mo; I to 2 Mo; I to 3 Mo", "bonds_to_the_slab_Å": {"Mo1–Mo(s)": [2.42, 2.59, 2.69, 2.91, 3.04, 3.05], "I2–Mo(s)": [2.79], "I3–Mo(s)": [2.79, 2.84], "I4–Mo(s)": [2.85, 2.92, 2.95]}, "own_bonds_Å": {"Mo1–I2": 2.88, "Mo1–I3": 3.39}, "bader_charge_e": -1.1, "bader_charges_e": {"Mo1": 0.18, "I2": -0.43, "I3": -0.42, "I4": -0.42}, "work_function_eV": {"clean": 4.45, "with_it": 4.46}, "d_band_centre_of_the_bonded_atoms_when_clean_eV": -0.18, "largest_move_of_a_slab_atom_Å": 0.13, "wavenumbers_cm-1": "23 28 44 48 57 60 100 110 114 124 135 205", "poses_and_their_eV_above_it_on_the_structures_mesh": [["Mo to 6 Mo; I to 1 Mo; I to 2 Mo; I to 3 Mo", 0.0], ["Mo to 6 Mo; I to 3 Mo (×2); I to 2 Mo", 0.04], ["Mo to 6 Mo; I to 4 Mo; I to 2 Mo; I to 3 Mo", 0.21]], "structure_Å": "Mo1 0.00 0.00 0.78; I2 -2.22 0.99 2.32; I3 0.60 -2.89 2.44; I4 3.02 1.21 2.07; Mo(s) -0.81 0.23 -1.49; Mo(s) 1.23 -1.68 -1.46; Mo(s) 2.15 0.72 -0.67; Mo(s) 0.17 2.65 -0.71; Mo(s) -2.77 -0.57 0.08; Mo(s) -0.75 -2.37 0.05; Mo(s) 1.20 -4.36 0.08; Mo(s) 5.15 1.24 0.03; Mo(s) 3.12 3.22 0.05"}, "doubts": ["Some of these results are doubtful; see the notes after them."], "notes_on_the_results": {"doubts": ["It is 0.21 eV higher in rev-vdW-DF2 in the lowest pose found with no bond past the usual limit.", "In DFT 2 of its 7 starts didn't stay whole, and the lowest of those became MoI2* + I*, so this minimum may be a high and short-lived one, whose energy is no guide to how strongly the face binds it."]}, "run_times": ["a search for a fragment's poses with the learned potential PET-MAD (70 atoms): 286 s on 16 vCPUs (AMD EPYC).", "relaxations with a learned potential, and not DFT (70 atoms): 18 s on one shared H100.", "rev-vdW-DF2 relaxation of a slab, 8 runs (66 to 70 atoms): 29 to 265 s each on 16 vCPUs (AMD EPYC, Intel Xeon).", "rev-vdW-DF2 single point on a slab, with a search for lower electronic states, 4 runs (66 to 70 atoms): 16 to 421 s each on 16 vCPUs (AMD EPYC, Intel Xeon).", "r²SCAN+rVV10 single point on a slab, with a search for lower electronic states, 2 runs (66 to 70 atoms): 117 to 161 s each on 16 vCPUs (AMD EPYC).", "optB88-vdW single point on a slab, with a search for lower electronic states, 2 runs (66 to 70 atoms): 36 to 56 s each on 16 vCPUs (AMD EPYC).", "RPBE single point on a slab, with a search for lower electronic states, 2 runs (66 to 70 atoms): 34 to 38 s each on 16 vCPUs (AMD EPYC).", "rev-vdW-DF2 force constants of an adsorbate by finite differences in the DFT code (70 atoms): 331 s on 16 vCPUs (AMD EPYC)."]}